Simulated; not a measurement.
{"formula": "FrSn2Cl5", "space_group": "I4/mcm", "property": "electric field gradients and quadrupole couplings", "method": {"name": "r²SCAN+rVV10", "program": "dft", "known_error": "In our tests on 74 crystals, 83 quadrupole couplings of various elements lay typically 10% from the measured ones, and within 25% four times in five, though small ones can be far off."}, "notes": ["The gradients are for atoms at rest. Vzz is the tensor's principal value of largest size. A coupling is the size of eQVzz/h, for the isotope's tabulated quadrupole moment Q (Stone, IAEA, INDC(NDS)-0833, 2021). A site's number counts its element's sites in the structure's order.", "Spin–orbit coupling is left out, which can move the gradients at and beside Sn. In our tests it moved some heavy elements' by next to nothing, and Bi's in Bi₂Se₃ by over half.", "We haven't compared a gradient at Fr with measurement, so the known error doesn't cover it.", "The remaining notes are on the crystal's structure and ground state.", "Rough estimates, from structures that learned potentials relaxed, put some other structures of this formula higher, and DFT didn't calculate them.", "Nearly all the compounds of Fr from which the hull is built are copies of like elements' compounds, so a missing competing phase is likelier than usual.", "The gap of a halide in r²SCAN+rVV10 is typically 25 to 35% too narrow, by our tests."], "values": {"sites": {"Fr": {"Vzz_1e21_V_per_m2": -0.75, "asymmetry": 0.0}, "Sn": {"Vzz_1e21_V_per_m2": 14.6, "asymmetry": 0.77}, "Cl1": {"Vzz_1e21_V_per_m2": -9.25, "asymmetry": 0.0, "Vzz_axis": "along c", "isotope": "35Cl", "quadrupole_coupling_size_MHz": 18.3, "highest_NQR_line_MHz": 9.13}, "Cl2": {"Vzz_1e21_V_per_m2": 8.53, "asymmetry": 0.08, "Vzz_axis": "towards a neighbouring Sn", "isotope": "35Cl", "quadrupole_coupling_size_MHz": 16.9, "highest_NQR_line_MHz": 8.44}}}, "structure": {"cell": {"a": 8.096, "c": 15.142}, "sites": [["Fr", "4a", 0, 0, 0.25], ["Sn", "8h", 0.1808, 0.6808, 0], ["Cl", "4c", 0, 0, 0], ["Cl", "16l", 0.1626, 0.6626, 0.3773]], "relaxed_in": "r²SCAN+rVV10", "starting_structure": "a guess, made by putting other elements into another crystal's structure, with its cell estimated from like compounds, by learned potentials and a fit to DFT's volumes"}, "ground_state": {"method": "r²SCAN+rVV10", "program": "dft", "energy_above_hull_meV_per_atom": 0, "magnetic_order": "none"}, "notes_on_the_results": {"notes": ["By Löwdin's projections, Cl1's p orbital along the axis of Vzz holds 1.95 electrons, and the two across it 1.76 each on average; Cl2's p orbital along the axis of Vzz holds 1.72 electrons, and the two across it 1.90 each on average. These counts move charge from anions to cations, so they compare only between sites with like neighbours, and to about 0.03 electron. In our tests an imbalance of under 0.2 electron followed the gradient poorly."]}, "run_times": {"this_property": ["r²SCAN+rVV10 single point with electric field gradients (16 atoms, 75 k-points): 80 s on 4 vCPUs (Intel Xeon).", "r²SCAN+rVV10 single point (16 atoms, 75 k-points): 1.7 min on 4 vCPUs (Intel Xeon).", "Together these used 12 vCPU-minutes."]}}